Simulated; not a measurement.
{"formula": "Y2MgIn", "space_group": "P4/mmm", "property": "orbital make-up of the electronic states", "method": {"name": "r²SCAN, with Löwdin's projections of the states", "program": "our DFT code", "known_error": "In our tests on 61 crystals, our DFT code and VASP agreed within 0.05 eV on a centre and 1 point on a share nine times in ten, but another choice of orbitals often changes a share by 10 to 60% of itself, and typically moves a centre by 0.1 eV, or by 0.3 for an early metal's d and 0.7 for a metal's p."}, "notes": ["Our DFT code projects the states on free atoms' orbitals, made orthogonal by Löwdin's method, and our own script averages over energy, so counts and shares are approximate.", "A shell's centre is the mean energy of the middle 80% of its filled states, over all its element's atoms, and its marks are the means around their 10% and 90% points. Its count includes its share of the bonds, so a formally empty shell has one too.", "Energies are from the Fermi level, and states are counted down to −17 eV. A shell may have gaps between its marks, so its centre is a mean and needn't be a level. Weight in a distant band can pull a mark far out, and the centre too.", "Densities of states are of both spins, and are converged to about 5%, except beside narrow peaks and in dips. Those at the Fermi level are averaged over about 0.1 eV, so beside a steep edge they take in its tail.", "The rest of the states lies in shells that aren't named, such as most elements' outer s, or in no orbital, as between the atoms. Most metals' empty p shells aren't projected on, so their neighbours' counts and shares take in part of that weight.", "The d shell of Y is wide enough to take in part of the neighbours' states, so its weight in the filled states and at the Fermi level can be too high.", "These states are calculated without spin–orbit coupling, which would split In 5p."], "structure": {"cell": {"a": 3.808, "c": 7.411}, "sites": [["Y", "2g", 0, 0, 0.2503], ["Mg", "1c", 0.5, 0.5, 0], ["In", "1d", 0.5, 0.5, 0.5]], "relaxed_in": "r²SCAN", "starting_structure": "a calculated one from the Open Quantum Materials Database"}, "values": {"filled_shells": {"Y 4d": {"electrons_per_atom": 2.3, "centre_eV": -1.38, "lower_mark_eV": -4.1, "upper_mark_eV": -0.2}, "In 5s": {"electrons_per_atom": 1.2, "centre_eV": -5.71, "lower_mark_eV": -7.0, "upper_mark_eV": -3.3}, "In 5p": {"electrons_per_atom": 2.5, "centre_eV": -1.89, "lower_mark_eV": -4.4, "upper_mark_eV": -0.5}}, "states_at_the_fermi_level_per_eV_per_atom": 0.69, "mean_states_per_eV_per_atom_in_ranges_from_the_fermi_level": {"−1.5 to 0 eV": 0.76, "−0.3 to 0 eV": 0.79, "0 to 0.3 eV": 0.58, "0 to 1.5 eV": 0.83}, "shares_at_the_fermi_level_percent": {"Y 4d": 81, "In 5p": 9, "the rest": 10}, "states_at_the_fermi_level_per_eV_per_atom_of_its_element": {"Y 4d": 1.12, "In 5s": 0.007, "In 5p": 0.24}}, "ground_state": {"method": "r²SCAN", "program": "our DFT code", "energy_above_hull_meV_per_atom": 23, "magnetic_order": "none"}, "notes_on_the_results": {"notes": ["Within 1.5 eV of the Fermi level the density of states, per eV and atom and averaged over about 0.1 eV, is highest (1.29) at +1.30 eV. Within 1.5 eV of the Fermi level it is lowest (0.44) at +0.60 eV.", "The remaining notes are on the crystal's structure and ground state.", "Another structure of this formula, one built by analogy with a form of Dy₂MgIn, in space group Fm-3m, lies 23 meV per atom below the crystal."]}, "run_times": {"this_property": ["Our DFT code, r²SCAN single point with density of states (4 atoms, 405 k-points, 2,601-point k-mesh for the density of states): 27 s on 4 vCPUs (Intel Xeon)."]}}